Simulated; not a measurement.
{"formula": "InGa2CrS6", "space_group": "C2/c", "property": "altermagnetism and spin splitting", "method": {"name": "r²SCAN", "program": "dft", "known_error": "Its classing of a given order agreed with a second analysis for all 137 antiferromagnets in our tests, so it is as sure as the calculated order and structure."}, "notes": ["These values belong to the calculated collinear order, which may well not be the real one, and another order would have others.", "The remaining notes are on the crystal's structure and ground state.", "r²SCAN can choose the wrong magnetic order, or give one to a crystal that really has none."], "caution": "The crystal's structure or ground state is in some doubt; see the notes after the results.", "values": {"is_altermagnet": false, "largest_spin_moment_within_a_sphere_μB": 2.77}, "structure": {"cell": {"a": 11.912, "b": 10.943, "c": 6.369, "beta": 101.62}, "sites": [["In", "4e", 0, 0.2309, 0.25], ["Ga", "8f", 0.191, 0.0947, 0.8001], ["Cr", "4e", 0, 0.5887, 0.25], ["S", "8f", 0.1086, 0.4201, 0.1161], ["S", "8f", 0.1262, 0.2677, 0.6232], ["S", "8f", 0.132, 0.0765, 0.1128]], "relaxed_in": "r²SCAN", "starting_structure": "a calculated one from the Alexandria database"}, "ground_state": {"method": "r²SCAN", "program": "dft", "energy_above_hull_meV_per_atom": 48, "magnetic_order": "antiferromagnetic"}, "notes_on_the_results": {"notes": ["In the calculated order, spins are parallel out to 6.37 Å, and opposed in half of the Cr–Cr pairs at 7.10 Å and in half at 8.09 Å. The real crystal's pattern can be another.", "It isn't an altermagnet, since a translation takes one spin's atoms to the other's, which makes the two spins' bands the same at every k-point. None of the orders that were searched is one.", "The remaining notes are on the crystal's structure and ground state.", "Without a U, the gap in r²SCAN of a compound with moments on an open d shell can be several times too narrow."]}}